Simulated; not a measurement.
{"formula": "V2Co5GaB2", "space_group": "P4/mbm", "property": "magnetic ground state among collinear orders", "method": {"name": "r²SCAN", "program": "dft", "known_error": "On metals of V to Ni other than oxides and halides in our tests, it told rightly whether a magnet has a net moment or is an antiferromagnet in 82 of 96, made strong magnets' net moments 14% too large on average, and gave moments to 13 of 22 that have no magnetic order. Its competing phases and elements may have used any of our builds. Put on one zero, their energies agreed within 0.13 meV per atom in nine of ten, but about one magnetic run in fifty ended in another state."}, "notes": ["The moments are spins alone, and a site's is that within a sphere whose radius is about 0.4 of its atom's shortest bond.", "A label such as Co1 counts that element's sites, in the structure's order.", "The polarisation is averaged over about 0.1 eV.", "Moments that are too large can reverse the polarisation's sign, as they do in iron.", "r²SCAN puts the magnetic metals Cr, Fe and Co too low in energy beside many of their compounds, so one that has been made can seem unstable, most of all where that element is among its competing phases.", "In our tests r²SCAN made most magnetic metals' net moments too large, a few by over half. A weak moment can be several times too large, and even a large one may not be real."], "caution": "Some of these results are doubtful; see the notes after them.", "values": {"magnetic_order": "ferromagnetic", "kind_of_order_is_decided_in_this_method": true, "net_moment_μB_per_formula_unit": 4.24, "magnetisation_T": 0.49, "site_moments_μB": {"V": 0.74, "Co1": 0.62, "Co2": 0.6, "Ga": -0.03, "B": -0.06}, "spin_polarisation_at_fermi_level_percent": 80, "list_of_orders": [{"order": "parallel spins", "energy_meV_per_magnetic_atom": 0}, {"order": "spins opposed in all of the Co1–Co2 pairs at 2.44 Å, all of the Co1–V pairs at 2.54 Å, none of the Co2–V pairs at 2.60 Å and none of the Co1–Co1 pairs at 2.82 Å", "energy_meV_per_magnetic_atom": 6.9}, {"order": "spins opposed in none of the Co1–Co2 pairs at 2.44 Å and all of the Co1–Co1 pairs at 2.82 Å (no moment on V and 0.9 μB on Co)", "energy_meV_per_magnetic_atom": 28}]}, "structure": {"cell": {"a": 8.458, "c": 2.822}, "sites": [["V", "4g", 0.1763, 0.6763, 0], ["Co", "2c", 0, 0.5, 0.5], ["Co", "8j", 0.0691, 0.2193, 0.5], ["Ga", "2a", 0, 0, 0], ["B", "4g", 0.377, 0.877, 0]], "relaxed_in": "r²SCAN", "starting_structure": "a calculated one from the Alexandria database"}, "ground_state": {"method": "r²SCAN", "program": "dft", "energy_above_hull_meV_per_atom": 99}, "notes_on_the_results": {"notes": ["By their coarse meshes of k-points, the list's energies can be several meV off.", "This is the lowest state found from 20 collinear starts. The list's distances and energies, per V or Co atom, are from rougher runs with fewer k-points, on the structure relaxed from parallel spins. The list leaves out further states, from +29 up.", "It isn't a half-metal: the minority spin has a gap of 0.36 eV, but the Fermi level lies 0.16 eV below it."]}}